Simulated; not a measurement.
{"formula": "NbC", "space_group": "Fm-3m", "property": "the elastic constants, and the bulk, shear and Young's moduli", "method": {"name": "small strains, starting from the crystal as relaxed in r²SCAN+D3", "program": "our DFT code", "run_in": "r²SCAN+D3", "as_run": ["Our DFT code strained the relaxed crystal, in r²SCAN+D3."], "in_general": "The cell is strained slightly along each independent direction, its atoms are relaxed, and the elastic constants are read from the stresses, in the ground state's own method and magnetic order. The moduli are Hill's means for a dense polycrystal at 0 K. They say how a perfect crystal gives at first, and nothing of when it yields or breaks. Our DFT code, VASP or ABINIT gives the forces and stresses, and our own scripts fit the constants to them. Outside our DFT code they also relax the atoms, and they correct VASP's stress for its cutoff."}, "notes": ["Our DFT code strained the relaxed crystal, in r²SCAN+D3."], "values": {"bulk_modulus_in_GPa": 320, "shear_modulus_in_GPa": 221, "Young's_modulus_in_GPa": 539}, "structure": {"cell": {"a": 4.466}, "sites": [["Nb", "4a", 0, 0, 0], ["C", "4b", 0.5, 0.5, 0.5]], "relaxed_in": "r²SCAN+D3", "starting_structure": "a measured one from the Crystallography Open Database"}, "notes_on_the_results": {"notes": ["Elastic constants in GPa (atoms relaxed under strains of about 2%): C₁₁ = 704, C₁₂ = 128, C₄₄ = 185.", "A polycrystal, by Hill's mean: bulk modulus 320 GPa, shear modulus 221 GPa, Young's modulus 539 GPa, Poisson's ratio 0.22."]}, "run_times": {"this_calculation": ["Our DFT code, r²SCAN+D3 relaxation in a fixed cell for the elastic constants, 2 runs (2 atoms, 26×26×26 k-mesh, 1 step): 7 to 8 s each on 16 vCPUs."]}}